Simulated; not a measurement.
{"property": "capture of carriers at a defect's level", "host": "β-Si₃N₄", "formula": "Si3N4", "space_group": "P6_3/m", "defect": "Pd on a site of Si", "symbol": "Pd_Si", "level": "(-3/-4)", "series": ["Capture at the levels of Pd_Si in β-Si₃N₄", "Capture at the (-3/-4) level of Pd_Si in β-Si₃N₄, alone and with a neighbouring defect", "Capture at the (-3/-4) level of defects on a site of Si in β-Si₃N₄", "Capture at the (-3/-4) level of Pd on a cation's site, in several hosts"], "method": "Every value is calculated by DFT, and not measured, in our plane-wave PAW DFT code. Each is under its method's name: the screened hybrid HSE06; DD-r²SCAN, which is r²SCAN with a share of 1/ε∞ = 0.248 of unscreened exact exchange; the middle-range hybrid HISS; or plain r²SCAN, whose gap is too narrow. The cell has 168 sites, on r²SCAN's lattice, with one mean-value k-point and smooth cutoffs centred on 480 eV (HSE06 and HISS) and 510 eV (DD-r²SCAN and r²SCAN). Each charge's start came from a search of many sites, shapes and spins in r²SCAN and HSE06. HSE06 relaxed those starts. To find two states that a downhill path joins, one charge's structure is then given the other charge and relaxed. Each method relaxed both states at those spins, and followed each along the line through the minima, with closed shells kept unpolarised. Lower electronic states were searched for at both minima's structures, and not at the other points. The points take a looser SCF tolerance than the default, which moved a test's energy by under 0.2 meV. Where the carrier leaves its orbital on the defect, the difference of the two curves is extended as a straight line. Levels have Kumagai and Oba's correction (Phys. Rev. B 89, 195205), and count from that method's own band edges. The ions beyond the cell are added, as a second vibration that a point charge displaces, to the relaxation energies, Huang–Rhys factors, light, barriers and cross-sections. Cross-sections follow Alkauskas, Yan and Van de Walle (Phys. Rev. B 90, 075202), on each method's anharmonic curves. All take HSE06's electron–phonon coupling with the bands within 26 meV of the edge, uncorrected for the cell's charge, and a point charge's Sommerfeld factor at HSE06's harmonic mean mass. That analysis is by our own code. There is no spin–orbit coupling, dispersion term, vibrational entropy or narrowing of the gap by vibrations.", "lab_check": {"result": "This kind missed most of the marks that were set before it was compared with measurements. Only its levels passed. The figures are HSE06's, mostly for Si, Ge and GaN, and no gate oxide or silicon nitride was checked.", "levels": "Passed in HSE06 and DD-r²SCAN, and missed in the other two. 55 of 57 were found, and missed by 0.13 eV on average (10% of the gap), and by up to 0.67. DD-r²SCAN's missed by 0.13, HISS's by 0.18 and r²SCAN's by 0.28. Differences within a host missed by 0.14 eV, which is 90% of their mean size, though those over 0.2 eV had the right sign in 93% of pairs. The only three in oxides (Ga₂O₃ and ZnO) were all about 0.4 eV too shallow (34 to 71% of their depth). HSE06's gaps of GaN and AlN are 8% too narrow, and the other hybrids' 5 to 16% too wide. Oxides' gaps may be further off.", "relaxation_energies": "Missed. 20 were too large by 0.17 eV on average (53% of the measured mean), as an offset and not a factor, and the other hybrids' were larger still. In GaN about 0.07 eV of that comes from how the measured ones are defined. Changes within a host were good to 28%, and those over 0.1 eV had the right sign in 96% of pairs. Ten phonon energies were 37% too low, largely as they leave out the ions beyond the cell.", "light": "Missed. All 16 energies were too low, by 0.45 eV on average (17%; DD-r²SCAN's missed by 12% and HISS's by 11%) and by up to 1.3 in ZnO, though changes over 0.2 eV within a host all had the right sign. Ten widths in GaN were within 11% on average, but their order was unreliable.", "cross_sections": "Missed badly. 30 of 44 got a value. The 16 that release under three times their relaxation energy were off by a median factor of 10, and by up to 10⁵. The other 14 were off by a median factor of about 6,000, and by up to 10¹⁰ or more, nearly all too low, as were all 7 at attractive centres.", "barriers": "Missed. The cross-sections' own had a value for only 11, which missed by 0.02 eV on average, or as much as their size. Of the 16 classical barriers on the curves, 8 were under 0.1 eV, and the rest were 0.12 to 2.3 eV. So a high barrier or a small cross-section here doesn't show that the real capture is slow."}, "known_error": "A random sample, of 69 levels of 25 defects, was repeated in HSE06 in a cell about twice as large, at one k-point. In gaps over 2 eV the levels moved by 0.3% of the gap on average, the relaxation energies by 1.5% of their mean and the barriers by 5% of theirs. In narrower gaps those were 1.3%, 7% and 27%, the last mostly in a few cases. Cross-sections typically moved under twofold, but at worst by over 10⁵ (in Ge). By the later, fuller set of those repeats, about one in nine distances between the minima, and one in seven Huang–Rhys factors, moved by 10% or more. Searching 26 crossings in all coordinates changed their barriers by about 20% of their mean, and lowered 5 by over 0.1 eV. In a small cell, VASP's HSE06 repeated 172 sums of the two relaxation energies to 0.3% of their mean in the wider gaps, and to 0.5% in the narrower. In one more it ended in another electronic state, and was 55% higher. A barrier that rests on an extended curve is rough. Searching 47 defects again, with three times the random moves, found a state that was over 0.1 eV lower at 5 of their 154 stable charges (3%), all in oxides.", "definitions": "Q is the mass-weighted distance along the straight line from the higher charge's minimum (x = 0) to the lower's (x = 1). A charge's relaxation energy is its energy at the other's structure above its own minimum. Its phonon energy is from the cell's curvature along Q about that minimum, and its Huang–Rhys factor counts the phonons in its relaxation. A barrier on the curves is the least classical energy at which the two states meet, with the carrier at its band's edge. Tunnelling or a crossing off the line can make a real activation energy far lower, and a repulsive centre's field adds to it. Marcus's is (released − λ)²/4λ, for the mean relaxation energy λ, where the two are within twofold. A capture is inverted if it releases more than the final charge's relaxation energy. Light's energies are vertical ones, between the level and that band's edge. They're given where they lie in the gap and both charges keep the carrier on the defect, and don't show that it glows. A width is at half height, for a Gaussian. It takes one vibration along the line for all those in the cell, and so is narrower than they would give wherever soft and stiff ones both take part. A cross-section is for direct capture by many phonons alone, into one final structure, and is the coefficient over √(3kT/m), with the density-of-states mass. It leaves out capture through excited or hydrogen-like states, other vibrations, Auger capture and light, so a real one can be far larger. The carrier is taken to be in its band, though many oxides trap holes by themselves. A host's atom between the sites, with an empty site beside it, has sometimes just swung aside by about 1 Å, with its bonds whole. A small v is a vacancy.", "notes_with_values_in_HSE06_unless_they_name_another_method": ["Some of these results are doubtful; see the notes after them."], "band_gap_eV": {"HSE06": 5.77, "DD-r²SCAN": 6.95, "HISS": 6.62, "r²SCAN": 4.99}, "level_above_valence_band_eV": {"HSE06": 4.55, "DD-r²SCAN": 5.2, "HISS": 5.36, "r²SCAN": 3.83}, "distance_between_the_minima_u½Å": {"HSE06": 3.72, "DD-r²SCAN": 5.02, "HISS": 5.58, "r²SCAN": 3.55}, "longest_move_of_an_atom_Å": {"HSE06": 0.32, "DD-r²SCAN": 0.41, "HISS": 0.49, "r²SCAN": 0.3}, "part_of_each_relaxation_energy_from_ions_beyond_the_cell_eV": 0.21, "states": [{"charge": -3, "net_spin_μB": 1, "structure_in_HSE06": "One Pd lies 0.46 Å from a 4-fold site of Si, with 4 N at 2.01 to 2.26 Å and 1 Si at 2.41 Å. Of the host's other atoms, these have drawn together: Si–N from 3.11 to 2.13 Å.", "relaxation_energy_eV": {"HSE06": 1.13, "DD-r²SCAN": 1.26, "HISS": 1.37, "r²SCAN": 1.03}, "phonon_energy_meV": {"HSE06": 25, "DD-r²SCAN": 22, "HISS": 22, "r²SCAN": 26}, "Huang_Rhys_factor": {"HSE06": 38.0, "DD-r²SCAN": 50.0, "HISS": 55.0, "r²SCAN": 34.0}}, {"charge": -4, "net_spin_μB": 0, "structure_in_HSE06": "One N lies between the sites, with 3 Si at 1.71 to 1.90 Å and 1 Pd at 2.04 Å. One Pd lies 0.76 Å from a 4-fold site of Si, with 4 N at 2.04 to 2.46 Å and 2 Si at 2.27 to 2.50 Å. A 3-fold site of N is empty, 1.05 Å from the N and 1.10 Å from the Pd. Those two atoms are 2.04 Å apart.", "relaxation_energy_eV": {"HSE06": 1.09, "DD-r²SCAN": 1.55, "HISS": 1.63, "r²SCAN": 0.99}, "phonon_energy_meV": {"HSE06": 26, "DD-r²SCAN": 34, "HISS": 36, "r²SCAN": 25}, "Huang_Rhys_factor": {"HSE06": 36.0, "DD-r²SCAN": 41.0, "HISS": 41.0, "r²SCAN": 32.0}}], "electron_capture": {"reaction": "Pd_Si(-3) + e⁻ → Pd_Si(-4)", "centre": "repulsive", "energy_released_eV": {"HSE06": 1.22, "DD-r²SCAN": 1.75, "HISS": 1.27, "r²SCAN": 1.16}, "barrier_on_the_curves_eV": {"HSE06": 0.0, "DD-r²SCAN": 0.01, "HISS": 0.05, "r²SCAN": 0.01}, "Marcus's_barrier_eV": {"HSE06": 0.0, "DD-r²SCAN": 0.02, "HISS": 0.01, "r²SCAN": 0.01}, "emitted_light_eV": {"HSE06": 0.13, "DD-r²SCAN": 0.2, "r²SCAN": 0.17}, "absorbed_light_that_frees_the_carrier_eV": {"HSE06": 2.35, "DD-r²SCAN": 3.01, "HISS": 2.64, "r²SCAN": 2.19}, "doubts_on_the_cross_section": "A point charge overstates the repulsion of so heavy or weakly screened a carrier.", "direct_multiphonon_cross_section_at_300_K_cm²": {"HSE06": 4.3e-22, "r²SCAN": 3.6e-22}, "in_HSE06": {"coupling_eV_per_u½Å": 0.012, "coupling_taken_at": "Pd_Si(-4)", "Sommerfeld_factor_at_300_K": 1.1e-07, "coefficient_at_300_K_cm³_per_s": 5.9e-15, "cross_section_cm²": {"150 K": 3.7e-24, "450 K": 3.8e-21}, "its_activation_energy_near_300_K_eV": 0.15}}, "hole_capture": {"reaction": "Pd_Si(-4) + h⁺ → Pd_Si(-3)", "centre": "attractive", "energy_released_eV": {"HSE06": 4.55, "DD-r²SCAN": 5.2, "HISS": 5.36, "r²SCAN": 3.83}, "barrier_rests_on_an_extended_curve_in": "HSE06 and r²SCAN", "barrier_on_the_curves_eV": {"HSE06": "over 2.5", "DD-r²SCAN": "over 2.5", "HISS": "over 2.5", "r²SCAN": "over 2.5"}, "Marcus's_barrier_eV": {"HSE06": "over 2.5", "DD-r²SCAN": "over 2.5", "HISS": 2.47, "r²SCAN": 1.96}, "emitted_light_eV": {"HSE06": 3.42, "DD-r²SCAN": 3.95, "HISS": 3.99, "r²SCAN": 2.8}, "its_width_at_0_K_eV": {"HSE06": 0.5, "DD-r²SCAN": 0.48, "HISS": 0.49, "r²SCAN": 0.49}, "absorbed_light_that_frees_the_carrier_eV": {"HSE06": 5.64, "DD-r²SCAN": 6.75, "r²SCAN": 4.82}, "doubts_on_the_cross_section": "In HSE06 the capture releases over three times its relaxation energy, where one vibration gives far too little, and other routes usually take over. An attractive centre often captures much faster through its hydrogen-like states.", "direct_multiphonon_cross_section_at_300_K_cm²": {"HSE06": "under 1e-24", "r²SCAN": "under 1e-24"}, "in_HSE06": {"coupling_eV_per_u½Å": 0.019, "coupling_taken_at": "Pd_Si(-3)", "Sommerfeld_factor_at_300_K": 82.0}}, "agreement_between_methods": {"the_level_lies": {"in the gap's upper half": "HSE06, DD-r²SCAN, HISS and r²SCAN"}, "the_lower_barrier_on_the_curves_is": {"the electron's": "HSE06, DD-r²SCAN, HISS and r²SCAN"}, "the_electron's_capture_is": {"inverted": "HSE06, DD-r²SCAN and r²SCAN", "not inverted": "HISS"}, "the_hole's_capture_is": {"inverted": "HSE06, DD-r²SCAN, HISS and r²SCAN"}, "range_of_λ_among_the_hybrids_as_percent_of_its_mean": 29}, "atoms_in_HSE06": {"orbital_that_takes_the_carrier": "By Löwdin's projections at x = 0.5 and one k-point, which can make like atoms differ, it has 56% on Pd1 (mostly d) and 17% on N3 (mostly p), and 1% on the half of the atoms that is furthest from the defect.", "bonds_and_near_distances_that_change_most_Å_from_-3_to_-4": ["N3–Pd1 2.131 → 2.464", "Si3–N2 2.126 → 1.899", "Si1–Pd1 2.407 → 2.274", "Si3–N4 1.894 → 1.980", "N1–Pd1 2.010 → 2.054", "Si1–N2 1.734 → 1.769"], "columns": "atom | place at x = 0, in Å from the defect's middle | move to x = 1, in Å | moments at x = 0 and 1, in μB | Bader charges likewise", "nearest_atoms": ["Pd1 | 0.00 0.00 0.00 | -0.14 -0.25 -0.15 | 0.64 0.00 | 0.35 -0.12", "N1 | 1.91 -0.45 0.43 | -0.09 -0.04 -0.02 | 0.04 0.00 | -2.20 -2.22", "N2 | -1.46 0.10 -1.45 | -0.10 0.14 -0.08 | 0.03 0.00 | -2.19 -2.20", "N3 | 0.27 2.08 0.35 | 0.01 0.03 0.06 | 0.13 0.00 | -2.15 -2.29", "Si1 | -0.02 0.27 -2.39 | 0.02 -0.01 0.03 | 0.01 0.00 | 3.09 3.04", "Si2 | -2.35 -1.28 -1.09 | 0.10 0.03 0.06 | 0.02 0.00 | 3.17 3.09", "Si3 | -3.17 1.31 -1.10 | 0.08 -0.03 -0.01 | 0.00 0.00 | 3.17 3.17", "N4 | -4.89 2.12 -1.07 | 0.00 -0.01 0.00 | 0.00 0.00 | -2.36 -2.35"]}, "curves_in_HSE06": {"columns": "x | Q in u½Å | the cell's energy in eV above its own minimum, of Pd_Si(-3) | of Pd_Si(-4). Brackets mark a point that the curve leaves out, as one charge's electrons are changing their state there or before it, and a dash one that wasn't obtained.", "points": ["-1.34 | -4.98 | 2.638 | 4.894", "-1.03 | -3.83 | 1.434 | 3.539", "-0.71 | -2.64 | 0.630 | 2.473", "-0.37 | -1.39 | 0.162 | 1.610", "0.00 | 0.00 | 0.000 | 0.885", "0.25 | 0.93 | 0.063 | 0.518", "0.50 | 1.86 | 0.244 | 0.242", "0.75 | 2.79 | 0.533 | 0.064", "1.00 | 3.72 | 0.928 | 0.000", "1.38 | 5.12 | 1.744 | 0.172", "1.69 | 6.28 | 2.672 | 0.636", "1.98 | 7.38 | 3.839 | 1.438", "2.27 | 8.45 | (5.307) | 2.643"]}, "host_crystal": {"primitive_cell_Å": ["0.0000 0.0000 -2.9061", "3.8027 -6.5865 0.0000", "-7.6055 0.0000 0.0000"], "supercell_matrix": [[0, 2, 1], [0, 1, -1], [-4, -1, 0]], "nearest_image_Å": 13.2, "means_over_directions_in_r²SCAN": {"optical_permittivity": 4.02, "static_permittivity": 7.75, "mean_longitudinal_optical_phonon_meV": 130}, "masses_of_one_band_and_valley_in_HSE06": {"electron": {"density_of_states": 0.71, "harmonic_mean": 0.47}, "hole": {"density_of_states": 1.0, "harmonic_mean": 0.96}}}, "notes_on_the_results": {"notes_with_values_in_HSE06_unless_they_name_another_method": ["In HSE06, DD-r²SCAN, HISS and r²SCAN the charge correction of Pd_Si(-4) is large or fits poorly, so the level is less sure.", "In DD-r²SCAN and HISS an atom ended over 0.25 Å from its start, so the values are for another structure than HSE06's."]}, "run_times": ["HSE06 relaxation and search for lower electronic states in our DFT code, 3 runs (168 atoms): 20 to 33 s each on one H200.", "HSE06 in our DFT code: both charges' relaxations, the points of both curves, and the searches for lower electronic states (168 atoms): 193 s on one H200.", "HSE06 relaxation of the perfect supercell, and band edges in the primitive cell, in our DFT code (168 atoms): 27 s on one H200.", "HSE06 electron–phonon couplings with the band edges in our DFT code (168 atoms): 100 s on one H200.", "DD-r²SCAN in our DFT code: both charges' relaxations, the points of both curves, and the searches for lower electronic states (168 atoms): 164 s on one H200.", "DD-r²SCAN relaxation of the perfect supercell, and band edges in the primitive cell, in our DFT code (168 atoms): 17 s on one H200.", "HISS in our DFT code: both charges' relaxations, the points of both curves, and the searches for lower electronic states (168 atoms): 261 s on one H200.", "HISS relaxation of the perfect supercell, and band edges in the primitive cell, in our DFT code (168 atoms): 37 s on one H200.", "r²SCAN in our DFT code: both charges' relaxations, the points of both curves, and the searches for lower electronic states (168 atoms): 382 s on 32 vCPUs (AMD EPYC).", "r²SCAN relaxation of the perfect supercell, and band edges in the primitive cell, in our DFT code (168 atoms): 12 s on 32 vCPUs (AMD EPYC)."]}